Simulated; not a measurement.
{"material": "monolayer MoSi₂N₄ on TaS₂", "family": "contacts to monolayer semiconductors", "design": {"channel": "MoSi2N4", "contact": "TaS2", "face": null}, "system": "monolayer MoSi₂N₄ on TaS₂", "channel": "MoSi₂N₄", "contact": "TaS₂", "contact_structure": "2H", "contact_face": "(0001)", "method": "One unstrained sheet on a slab of the contact, relaxed in r²SCAN+rVV10 by our DFT code, with 0.1 eV of Gaussian smearing, from a structure that the learned potential PET-MAD had chosen and relaxed. The free sheet's HSE06 band edges, with spin–orbit shifts from r²SCAN in VASP, are placed by the electrostatic potential at the sheet's innermost atoms. The values are the cells' weighted mean.", "check_against_measurements": {"summary": "Against published spectra of 18 monolayers on clean conductors (such as those of Bruix et al.), hole barriers were 0.20 eV off (root mean square, and 0.64 at worst), and the change from one channel to another 0.13 eV off, while three monolayer transistors' electron barriers (Xing et al. and Liu et al.) were 0.16 to 0.63 eV under the calculated ones. The change from one contact to another is much less sure: in those spectra it was 0.23 eV off, no better than predicting no change (0.20), and in devices, mostly of thicker flakes that were calculated as one sheet, it was 0.34 eV off against 0.42, a gain that rests on one laboratory's series, with only 5 of 14 large calculated changes measured at half their size or more. One more measured contact gave no result, as its relaxation didn't settle. A later comparison, with one spectrum each of MoSSe, WSSe, PtTe₂, phosphorene, arsenene and PbI₂ (such as that of Sakano et al.), was worse: their hole barriers were 0.38 eV off (0.73 for phosphorene), and a change of channel 0.41 eV, against 0.73 for predicting none. Beyond those, only the dichalcogenides of Mo and W, PtSe₂, InSe and GaSe were compared. The other properties, the metallic compounds and most of the other contacts weren't.", "properties": {"electron barrier": {"bar": "missed, with an error of 0.23 eV in a change of contact in spectra, against 0.20 for predicting no change, though it met the bar in devices and, over all the spectra, for a change of channel", "least_change_taken_as_resolved": "0.45 eV"}, "hole barrier": {"bar": "missed, with an error of 0.23 eV in a change of contact in spectra, against 0.20 for predicting no change, though it met the bar in devices and, over all the spectra, for a change of channel", "least_change_taken_as_resolved": "0.45 eV"}}, "failed": {"a barrier's change between two contacts, against spectra": "an error in a change of 0.23 eV, against a bar of 0.40 and 0.20 for predicting no change, though it beat that against devices"}}, "limits": "This is an ideal, clean and static contact to an undoped sheet, unlike a metal that is evaporated straight onto one. The free sheet's edges are moved rigidly, which leaves out the contact's screening of the gap and the mixing of their states. Barriers read from transistors can be far lower. Only pure Fe, Co and Ni have spin, and no charge density wave is looked for, though a contact's free top layer can relax into one. The sheet can shift one thin slab's work function by up to about 0.3 eV.", "definitions": "The electron barrier is the sheet's conduction edge less the Fermi level, and the hole barrier the Fermi level less its valence edge. The spacing is between the two facing planes of atoms. The work of separation parts the two without letting either relax.", "free_sheet": {"structure": "MoSi₂N₄ type (α₁)", "lattice_A": [2.889, 2.889], "ionisation_energy_eV": 5.873, "electron_affinity_eV": 3.496}, "values": {"electron_barrier_eV": 1.969, "hole_barrier_eV": 0.408, "work_function_of_slab_underside_eV": 6.135, "vacuum_level_change_on_adding_sheet_eV": -0.682, "rigid_work_of_separation_J_per_m2": 0.322, "spacing_between_outer_planes_A": 3.297}, "cells": [{"contact_thickness": "2 layers", "contact_strains": [0.004, 0.004], "area_A2": 28.92, "weight": 1, "values": {"electron_barrier_eV": 1.969, "hole_barrier_eV": 0.408, "work_function_of_slab_underside_eV": 6.135, "vacuum_level_change_on_adding_sheet_eV": -0.682, "rigid_work_of_separation_J_per_m2": 0.322, "spacing_between_outer_planes_A": 3.297}, "largest_force_eV_per_A": 0.022, "structure_from_learned_potential": {"cell_A": [[5.779, 0.0, 0.0], [-2.889, 5.004, 0.0], [0.0, 0.0, 33.614]], "symbols": ["Mo", "N", "Si", "N", "N", "Si", "N", "Mo", "N", "Si", "N", "N", "Si", "N", "Mo", "N", "Si", "N", "N", "Si", "N", "Mo", "N", "Si", "N", "N", "Si", "N", "S", "S", "S", "Ta", "Ta", "Ta", "S", "S", "S", "S", "S", "S", "Ta", "Ta", "Ta", "S", "S", "S"], "positions_A": [[4.755, -0.002, 23.114], [4.754, 1.667, 24.375], [4.754, 1.666, 26.109], [6.199, 0.832, 26.614], [4.754, 1.668, 21.856], [4.756, 1.668, 20.112], [6.203, 0.838, 19.632], [3.31, 2.5, 23.114], [3.309, 4.169, 24.375], [3.309, 4.168, 26.109], [4.754, 3.334, 26.614], [3.308, 4.171, 21.856], [3.309, 4.173, 20.112], [4.752, 3.336, 19.632], [7.644, -0.002, 23.113], [7.643, 1.667, 24.375], [7.643, 1.666, 26.109], [9.088, 0.832, 26.614], [7.645, 1.668, 21.855], [7.649, 1.669, 20.11], [9.093, 0.83, 19.631], [6.2, 2.5, 23.114], [6.198, 4.169, 24.375], [6.199, 4.168, 26.109], [7.644, 3.334, 26.614], [6.199, 4.169, 21.856], [6.2, 4.167, 20.111], [7.646, 3.337, 19.627], [-0.12, 0.002, 16.317], [2.767, 1.676, 16.317], [-0.114, 3.343, 16.316], [0.842, 1.673, 14.763], [3.733, 3.342, 14.764], [3.732, 0.007, 14.763], [-0.119, 0.004, 13.214], [2.771, 1.674, 13.214], [-0.118, 3.342, 13.213], [-0.963, 1.668, 10.103], [1.926, 3.336, 10.103], [-0.963, 5.004, 10.103], [0.963, 1.668, 8.558], [3.852, 3.336, 8.558], [3.852, 0.0, 8.558], [-0.963, 1.668, 7.0], [1.926, 3.336, 7.0], [-0.963, 5.004, 7.0]]}, "structure_after_dft": {"cell_A": [[5.779, 0.0, 0.0], [-2.889, 5.004, 0.0], [0.0, 0.0, 33.614]], "symbols": ["Mo", "N", "Si", "N", "N", "Si", "N", "Mo", "N", "Si", "N", "N", "Si", "N", "Mo", "N", "Si", "N", "N", "Si", "N", "Mo", "N", "Si", "N", "N", "Si", "N", "S", "S", "S", "Ta", "Ta", "Ta", "S", "S", "S", "S", "S", "S", "Ta", "Ta", "Ta", "S", "S", "S"], "positions_A": [[4.751, -0.005, 23.066], [4.751, 1.663, 24.31], [4.751, 1.663, 26.044], [6.196, 0.829, 26.54], [4.751, 1.663, 21.824], [4.75, 1.662, 20.086], [6.196, 0.831, 19.6], [3.307, 2.497, 23.066], [3.307, 4.165, 24.309], [3.307, 4.166, 26.044], [4.751, 3.331, 26.54], [3.305, 4.166, 21.822], [3.304, 4.166, 20.083], [4.747, 3.33, 19.6], [7.64, -0.005, 23.064], [7.641, 1.663, 24.309], [7.641, 1.663, 26.044], [9.085, 0.829, 26.54], [7.641, 1.664, 21.822], [7.642, 1.663, 20.083], [9.086, 0.825, 19.6], [6.196, 2.497, 23.066], [6.195, 4.165, 24.309], [6.196, 4.165, 26.044], [7.641, 3.331, 26.54], [6.196, 4.164, 21.822], [6.194, 4.162, 20.083], [7.64, 3.33, 19.593], [-0.056, -0.003, 16.301], [2.831, 1.675, 16.302], [-0.049, 3.34, 16.302], [0.906, 1.668, 14.749], [3.802, 3.338, 14.748], [3.797, 0.007, 14.748], [-0.055, 0.0, 13.203], [2.834, 1.673, 13.203], [-0.052, 3.339, 13.203], [-0.963, 1.668, 10.222], [1.926, 3.336, 10.222], [-0.963, 5.004, 10.222], [0.963, 1.668, 8.676], [3.852, 3.336, 8.676], [3.852, 0.0, 8.676], [-0.963, 1.668, 7.123], [1.926, 3.336, 7.123], [-0.963, 5.004, 7.123]]}}], "notes_on_the_results": {"notes": ["in the slab's own method the sheet's valence edge lies at −0.01 eV from the Fermi level, so with 0.1 eV of smearing holes enter that band and hold the Fermi level there; the hole barrier uses HSE06's edge with its spin–orbit shift, which lies at −0.40 eV from that one"]}, "run_times": ["starting structure from the learned potential PET-MAD (46 atoms): 40 s on 16 vCPUs (AMD EPYC).", "r²SCAN+rVV10 relaxation in our DFT code (46 atoms): 99 s on 16 vCPUs (AMD EPYC).", "r²SCAN+rVV10 single point in our DFT code (46 atoms): 71 s on 16 vCPUs (AMD EPYC).", "r²SCAN+rVV10 single points on the whole and its two parts in our DFT code (46 atoms): 98 s on 16 vCPUs (Intel Xeon)."]}